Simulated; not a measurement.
{"formula": "CaSi2O5", "space_group": "P-1", "property": "point defect", "of": {"defect": "P on Si's site", "site": ["Si", "2i", 0.3739, 0.3015, 0.93]}, "method": {"name": "r²SCAN supercell at one k-point, searched from several starting structures in PBEsol, corrected for its size, and set against HSE06's band edges", "program": "VASP 6.6.1, with our DFT code for the band edges and the permittivity, and pydefect 0.10.1 for the correction"}, "notes": ["The remaining notes are on the crystal's structure and ground state.", "The measured crystal that matches it was made under high pressure, and may be only metastable at normal pressure.", "The gap in r²SCAN is typically 20 to 30% too narrow, by our tests."], "caution": "Some of these results are doubtful; see the notes after them.", "values": {"host_band_gap_eV": 6.94, "stable_charges": [1, -1], "transition_levels": [{"charges": "+1/-1", "above_valence_band_eV": 5.29, "below_conduction_band_eV": 1.65}], "formation_energy_with_fermi_level_at_valence_band_top_eV": {"+1": -2.61, "0": 3.32, "-1": 7.96}, "formation_energy_with_fermi_level_in_mid_gap_eV": 0.86, "growth_for_these_energies": {"favours_the_defect": "most", "chemical_potentials_from_elements_at_0_K_eV": {"P": 0.0, "Si": -1.53}, "in_equilibrium_with": ["the phases into which the crystal would decompose, in its place", "elemental P", "solid SiO₂ from the Materials Project", "solid CaSiO₃ from the Materials Project", "solid Ca₃(PO₄)₂ from the Materials Project"]}}, "structure": {"cell": {"a": 6.52, "b": 7.243, "c": 7.55, "alpha": 69.52, "beta": 81.62, "gamma": 84.79}, "sites": [["Ca", "2i", 0.113, 0.5291, 0.2134], ["Ca", "2i", 0.318, 0.9587, 0.3202], ["Si", "1a", 0, 0, 0], ["Si", "1h", 0.5, 0.5, 0.5], ["Si", "2i", 0.1581, 0.1841, 0.5785], ["Si", "2i", 0.3, 0.7468, 0.778], ["Si", "2i", 0.3739, 0.3015, 0.93], ["O", "2i", 0.025, 0.8477, 0.2417], ["O", "2i", 0.0696, 0.199, 0.387], ["O", "2i", 0.1204, 0.8054, 0.9339], ["O", "2i", 0.2167, 0.496, 0.9002], ["O", "2i", 0.2496, 0.3998, 0.5386], ["O", "2i", 0.2537, 0.1002, 0.9853], ["O", "2i", 0.3263, 0.9985, 0.6338], ["O", "2i", 0.3846, 0.6893, 0.5809], ["O", "2i", 0.4499, 0.6573, 0.2554], ["O", "2i", 0.4779, 0.2761, 0.1231]], "relaxed_in": "r²SCAN", "starting_structure": "a measured one from the Crystallography Open Database"}, "ground_state": {"method": "r²SCAN", "program": "our DFT code", "energy_above_hull_meV_per_atom": 62, "magnetic_order": "none"}, "notes_on_the_results": {"notes": ["Charges from +1 to −1 were calculated, in a supercell of 128 atoms whose images lie 10.4 Å apart. There, at one mean-value k-point, away from Γ, VASP relaxed 13 defect structures with PBEsol, and then, with r²SCAN, the best at each charge that the defect held. A relaxation stops, often at its first step in the second functional, once it is predicted to gain under 4 meV more in the first or 8 meV in the second, and that gain is counted. One that runs out of steps may have up to 50 meV left. The size correction (after Kumagai and Oba) uses a static permittivity of 8.5 to 10.2 by axis. Of three sites it is on the one that is lowest at a charge of +1, by 0.83 and 1.08 eV in PBEsol. Its other charges were started only there, and on another site its levels may differ. Of the five sites that Si has, only three were calculated.", "Aligned by the mean electrostatic potential, HSE06's valence-band top lies 0.86 eV below r²SCAN's, and its conduction-band bottom 0.22 eV above r²SCAN's, whose gap is 5.85 eV with the supercell's settings. Unless it is said below, a deep level stays put while those edges move, so its depth changes by that edge's shift.", "The level (+1/−1) takes more than one electron at once (negative U), and there the charge 0 lies 0.65 eV higher.", "At a charge of +1, it has 4 O at 1.52 to 1.56 Å, where Si had 4 O at 1.61 to 1.64 Å. At a charge of −1, it has 3 O at 1.62 to 1.67 Å, where Si had 4 O at 1.61 to 1.64 Å (of which 1 O is now 2.26 Å away), and lies 0.3 Å off the site, and one O atom has moved 0.8 Å away from the defect's site.", "These energies put the crystal 62 meV per atom above its competing phases of other formulas, so it is taken as level with them, which narrows the chemical potentials' range or fixes them.", "O₂ is taken as no richer than at 1000 K and 1 bar, and all else is at 0 K. With the Fermi level less than 2.61 eV above the valence-band top its energy is below zero, so it would form until it had pushed the Fermi level back. No growth is in equilibrium with so unstable a crystal. Its own atoms' chemical potentials are on average 0.06 eV higher than those that are used, and one element's may be many times that, which would shift the formation energies, but not the levels.", "Only the nearest neighbours are listed, so longer bonds may be left out. HSE06 often makes so wide a gap too narrow, by a few tenths of an eV or, in the widest, by over 2 eV, so levels may lie further from one edge or both than is given, and one just inside the true gap may be missed. The edges' error also passes into the formation energies of charged states, and of those with a shallow or localised carrier.", "Another form of this crystal is 1 meV per atom lower, so this one may be unstable to a distortion that this supercell can't hold."], "on_the_method": {"known_error": "Twenty donors' levels were 0.15 eV from measured ones on average, but the seven deeper than 0.1 eV were 0.4 off and the worst 1.4; formation energies were 0.5 eV off for Schottky and Frenkel pairs, nearly all in halides, and a like calculation of neutral oxygen vacancies was 0.8 eV off."}}, "run_times": {"this_property": ["Our DFT code, r²SCAN single point (32 atoms, 36 k-points): 7 s on 16 vCPUs (AMD EPYC).", "Our DFT code, HSE06 single point with band energies (32 atoms, 18 k-points, bands at 2 k-points): 1.8 min on 16 vCPUs (AMD EPYC).", "Our DFT code, r²SCAN single point with band energies (32 atoms, 60 k-points, bands at 4 k-points): 11 s on 16 vCPUs (AMD EPYC).", "Our DFT code, r²SCAN DFPT Γ-point phonons, permittivity and Born charges with their ground state (32 atoms, 36 k-points, further k-points of its own for the field's response): 86 s on 16 vCPUs (AMD EPYC).", "pydefect, finite-size charge corrections, 12 runs: 2 to 3 s each on 4 vCPUs, summing to 31 s.", "Its runs, timed or not, include those on the perfect crystal, and any on an element, but not those behind its hull of competing phases."]}}